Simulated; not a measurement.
{"formula": "Mg3AgSn2", "space_group": "P4/mmm", "property": "Mössbauer parameters", "of": {"nucleus": "119Sn"}, "method": {"name": "r²SCAN", "program": "dft", "known_error": "In our tests its isomer shifts missed 27 measured ones by 0.12 mm/s on average, and its splittings were typically a quarter off, and too large for tin(II)."}, "notes": ["The parameters are for atoms at rest. Velocities are for the γ ray of 23.87 keV. The splitting has the sign of eQVzz, for the excited level's tabulated quadrupole moment Q of −132 mb (Stone, IAEA, INDC(NDS)-0833, 2021).", "The isomer shift is against CaSnO₃ or SnO₂, from the density at the nucleus by a straight line that is fitted to the measured shifts of 27 sites. How well it ranks similar crystals hasn't been tested.", "Spin–orbit coupling is left out, which can move the gradients at and beside Sn. In our tests it moved some heavy elements' by next to nothing, and Bi's in Bi₂Se₃ by over half."], "structure": {"cell": {"a": 3.298, "c": 11.981}, "sites": [["Mg", "1a", 0, 0, 0], ["Mg", "2g", 0, 0, 0.3616], ["Ag", "1d", 0.5, 0.5, 0.5], ["Sn", "2h", 0.5, 0.5, 0.1804]], "relaxed_in": "r²SCAN", "starting_structure": "a calculated one from the Alexandria database"}, "values": {"sites": {"Sn": {"isomer_shift_mm_per_s": 2.49, "quadrupole_splitting_mm_per_s": 0.58, "Vzz_1e21_V_per_m2": -7.03, "asymmetry": 0, "Vzz_axis": "along c"}}}, "ground_state": {"method": "r²SCAN", "program": "dft", "energy_above_hull_meV_per_atom": 108, "magnetic_order": "none"}, "notes_on_the_results": {"notes": ["By Löwdin's projections, Sn's valence shell holds 1.76 s and 3.33 p electrons, of which the p orbital along the axis of Vzz holds 1.33 electrons, and the two across it 1.00 each on average. These counts move charge from anions to cations, so they compare only between sites with like neighbours, and to about 0.03 electron. In our tests such counts followed large changes of a gradient, but not always those of about 10%. In a few test crystals an s electron was worth about +3.6 mm/s of shift, and a p electron −0.4."]}, "run_times": {"this_property": ["r²SCAN single point with electric field gradients (6 atoms, 3,240 k-points): 14 s on 16 vCPUs (AMD EPYC).", "r²SCAN single point with electric field gradients (6 atoms, 1,452 k-points): 19 s on 4 vCPUs (AMD EPYC).", "r²SCAN single point (6 atoms, 726 k-points): 16 s on 4 vCPUs (AMD EPYC).", "Together these used 6.1 vCPU-minutes."]}}